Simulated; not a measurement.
{"formula": "Tl2HgNpI6", "space_group": "R3", "property": "Mössbauer parameters", "of": {"nucleus": "237Np"}, "method": {"name": "r²SCAN", "program": "dft", "known_error": "In our tests its isomer shifts missed 6 measured ones by 6 mm/s on average, of a range of 92."}, "notes": ["The parameters are for atoms at rest. They are calculated with harder PAW data than usual. Velocities are for the γ ray of 59.54 keV. They are calculated without the U, on the structure and in the magnetic order that r²SCAN+U gave. The coupling is eQVzz, for the ground level's tabulated quadrupole moment Q of +3886 mb (Stone, IAEA, INDC(NDS)-0833, 2021).", "The isomer shift is against NpAl₂, from the density at the nucleus by a straight line that is fitted to the measured shifts of 6 sites. So few sites, of which only one is in a metal, make the known error itself unsure. The one of Np(VI) was missed by 16 mm/s when it was left out of the fit. We haven't compared this nucleus's calculated couplings with measured ones.", "Spin–orbit coupling is left out, which can move the gradients at and beside Tl, Hg, Np and I. In our tests it moved some heavy elements' by next to nothing, and Bi's in Bi₂Se₃ by over half.", "The gradients are those of the magnetic state, whose order, uneven filling of the orbitals or slight distortion can give a site a gradient or an asymmetry that the structure's symmetry forbids.", "The remaining notes are on the crystal's structure and ground state.", "The ground state's moments on neptunium are the spins alone, without the orbital moments that spin–orbit coupling brings. The real moments on neptunium, and their order, may be quite different, or they may vanish.", "r²SCAN+U can choose the wrong magnetic order, or give one to a crystal that really has none."], "caution": "The crystal's structure or ground state is in some doubt; see the notes after the results.", "structure": {"cell": {"a": 8.464, "c": 24.217}, "sites": [["Tl", "3a", 0, 0, 0], ["Tl", "3a", 0, 0, 0.4749], ["Hg", "3a", 0, 0, 0.1499], ["Np", "3a", 0, 0, 0.6517], ["I", "9b", 0.0361, 0.7302, 0.5787], ["I", "9b", 0.0608, 0.3612, 0.3896]], "relaxed_in": "r²SCAN+U (U = 1 eV on Np)", "starting_structure": "a calculated one from the Alexandria database"}, "values": {"sites": {"Np": {"isomer_shift_mm_per_s": 3, "quadrupole_coupling_mm_per_s": null}}}, "ground_state": {"method": "r²SCAN+U", "program": "dft", "energy_above_hull_meV_per_atom": 115, "magnetic_order": "ferromagnetic", "kind_of_order_is_decided_in_this_method": false}, "notes_on_the_results": {"notes": ["At Np the calculation gives a quadrupole coupling eQVzz of +0.74 mm/s, from Vzz = +0.38 along c and η = 0, with Vzz in 10²¹ V/m².", "No quadrupole coupling is given as a value, since the f shell may be partly filled, and this calculation can't be relied on for which of its orbitals are filled.", "No hyperfine field is given, since at Np it usually comes mostly from the 5f electrons' orbital moment, which needs spin–orbit coupling.", "The remaining notes are on the crystal's structure and ground state.", "The crystal's relaxation moved far from the starting structure.", "The magnetic order is undecided, since the lowest states are too close to rank with confidence. The spins lie 8.5 Å or more apart and hardly couple, so they would be paramagnetic at all but the lowest temperatures.", "The electrons with a U may settle in several states, and this is the lowest that a search found in this cell."]}, "run_times": {"this_property": ["r²SCAN single point (10 atoms, 25 k-points, spin-polarised): 69 s on 4 vCPUs (Intel Xeon).", "r²SCAN single point (10 atoms, 98 k-points, spin-polarised): 57 s on 16 vCPUs (Intel Xeon).", "r²SCAN single point with electric field gradients (10 atoms, 98 k-points, spin-polarised, 800 eV cutoff): 2.7 min on 16 vCPUs (Intel Xeon).", "Together these used 63 vCPU-minutes."]}}